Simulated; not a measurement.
{"formula": "Ir6Zn5Si", "space_group": "Immm", "property": "electric field gradients and quadrupole couplings", "method": {"name": "r²SCAN", "program": "dft", "known_error": "These runs use's own PAW data, which differ from the ground state's."}, "notes": ["The gradients are for atoms at rest. Vzz is the tensor's principal value of largest size. A coupling is the size of eQVzz/h, for the isotope's tabulated quadrupole moment Q (Stone, IAEA, INDC(NDS)-0833, 2021). A site's number counts its element's sites in the structure's order.", "Spin–orbit coupling is left out, which can move the gradients at and beside Ir. In our tests it moved some heavy elements' by next to nothing, and Bi's in Bi₂Se₃ by over half."], "caution": "Some of these results are doubtful; see the notes after them.", "values": {"sites": {"Ir1": {"Vzz_1e21_V_per_m2": 4.84, "asymmetry": 0.78, "Vzz_axis": "along b (towards a neighbouring Ir)", "isotope": "191Ir", "quadrupole_coupling_size_MHz": 95.4, "highest_NQR_line_MHz": 52.4}, "Ir2": {"Vzz_1e21_V_per_m2": 3.19, "asymmetry": 0.37, "Vzz_axis": "along its bonds to Si and Zn", "isotope": "191Ir", "quadrupole_coupling_size_MHz": 63.0, "highest_NQR_line_MHz": 32.2}, "Zn1": {"Vzz_1e21_V_per_m2": -2.85, "asymmetry": 0.09, "isotope": "67Zn", "quadrupole_coupling_size_MHz": 8.4, "highest_NQR_line_MHz": 2.51}, "Zn2": {"Vzz_1e21_V_per_m2": -0.38, "asymmetry": 0.84, "isotope": "67Zn", "quadrupole_coupling_size_MHz": 1.11, "highest_NQR_line_MHz": 0.301}, "Zn3": {"Vzz_1e21_V_per_m2": 1.57, "asymmetry": 0.22, "isotope": "67Zn", "quadrupole_coupling_size_MHz": 4.64, "highest_NQR_line_MHz": 1.38}, "Si": {"Vzz_1e21_V_per_m2": 0.79, "asymmetry": 0.83}}}, "structure": {"cell": {"a": 4.216, "b": 6.017, "c": 12.659}, "sites": [["Ir", "4g", 0, 0.2649, 0], ["Ir", "8l", 0, 0.242, 0.3399], ["Zn", "2b", 0, 0.5, 0.5], ["Zn", "4i", 0, 0, 0.1658], ["Zn", "4j", 0.5, 0, 0.324], ["Si", "2c", 0.5, 0.5, 0]], "relaxed_in": "r²SCAN", "starting_structure": "a calculated one from the Alexandria database"}, "ground_state": {"method": "r²SCAN", "program": "dft", "energy_above_hull_meV_per_atom": 4, "magnetic_order": "none"}, "notes_on_the_results": {"notes": ["At Ir1, a coarser mesh of k-points changes the gradient by 7%.", "By Löwdin's projections in the DFT code, Ir1's d orbitals hold 8.34 electrons, and dxy + dx²−y² − (dxz + dyz)/2 − dz² is −0.02, with z along the axis of Vzz; Ir2's d orbitals hold 8.42 electrons, and dxy + dx²−y² − (dxz + dyz)/2 − dz² is +0.09, with z along the axis of Vzz. These counts move charge from anions to cations, so they compare only between sites with like neighbours, and to about 0.03 electron. A positive imbalance makes Vzz more positive, but uneven p orbitals, which aren't counted, often outweigh it.", "The gradient at Ir1 and Ir2 is less sure than the known error says.", "At Zn1, Zn2, Zn3 and Si, a coarser mesh of k-points may change the gradient by up to a quarter, or by 0.04 × 10²¹ V/m² where it is small.", "Where the asymmetry is near 1, Vzz's sign and axis say little."]}, "run_times": {"this_property": ["r²SCAN single point with electric field gradients (12 atoms, 1,125 k-points): 85 s on 4 vCPUs (Intel Xeon).", "r²SCAN single point with electric field gradients on a coarser k-mesh as a check (12 atoms, 540 k-points): 56 s on 4 vCPUs (Intel Xeon).", "r²SCAN single point (12 atoms, 540 k-points): 43 s on 4 vCPUs (AMD EPYC).", "Together these used 12 vCPU-minutes."]}}